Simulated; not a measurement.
{"material": "amorphous Nb₀.₉B₀.₁O₂.₄ on SiGe", "family": "amorphous insulators on silicon, germanium and other cubic channels", "design": {"channel": "SiGe", "host": "Nb", "guest": "B", "share": 0.1, "nitrogen": 0}, "what": "one periodic stack of amorphous Nb₀.₉B₀.₁O₂.₄ and SiGe(001), with two interfaces", "formula": "Nb31B3Ge44O98Si44", "method": "A stack is periodic, with two abrupt interfaces on SiGe(001), and has no native oxide, interlayer, hydrogen or fixed charge. The insulator has just enough extra anions to take the electrons of the faces' cut bonds. The channel is an unstrained, ordered cell of eight atoms, and not a random alloy. The insulator was melted and quenched between the faces by the learned potential PET-MAD, with every mass set to 25 u, under restraints that keep the channel whole, its back bonds free of anions, the anions apart and the film unpolarised. Then r²SCAN relaxed it for up to about eight steps at one k-point, with the channel's inner planes held, and lined up the two sides by the potentials at their atoms. The insulator's edges are medians over 6 cells of the glass alone, which PET-MAD quenched and r²SCAN relaxed. They are from PBE0 with 1/ε∞ of exact exchange, in one snapshot of PET-MAD's zero-point and 300 K vibrations. The channel's edges are HSE06's at r²SCAN's lattice, with the valence edge raised as spin–orbit coupling raises r²SCAN's. The code is our DFT code, but for the channel's lattice and spin–orbit shift and the glass's ε∞, which are VASP's.", "check_against_measurements": {"summary": "This method failed its check, against internal photoemission from one group on 12 channels and photoemission from seven groups on silicon. Between channels, a change in the insulator's conduction edge over the channel's valence edge was 0.68 eV off (root mean square), where 0.5 was allowed and predicting no change gives 0.70. A change of insulator was 0.69 eV off for electrons, against 0.64, and 0.87 for holes, against 0.92. Without silica, both were about twice as far off as predicting no change. Against internal photoemission, the conduction edges of insulators other than silica lay 0.5 eV too low on silicon, on average, and 0.5 eV too high on germanium. Barriers for holes were 0.7 eV too high on average, and Al₂O₃'s and HfO₂'s on silicon 0.9 to 2.3 eV too high. Nine of the alloy channels weren't compared, SiGe among them. The channel's gap, which the barrier for electrons subtracts, is unchecked, as are the density, the permittivity and the bonds.", "properties": {}}, "caveats": ["The potential feels no long-range field, and it sets where the ions near the interface end up, and so the interface's dipole. Melting eight pairs again in r²SCAN moved their mean barriers by up to 0.7 eV, and the standard errors leave that out.", "A stack has a gap if r²SCAN gives it over 0.3 eV at its one k-point. The others are averaged in, and the mean is unsound if they are the majority.", "By our own rule, a cell is partly crystallised if its cations' strongest Bragg peak is over half a perfect crystal's. Glassy ones have 0.15 to 0.4 of it, and some lie between.", "The hybrid's gaps of these glasses can miss those of real films by about 2 eV either way. Silica's is 9.9 eV against a measured 8.9 (Afanas'ev and Stesmans, 2000)."], "this_stack": {"electron_barrier_ev": null, "hole_barrier_ev": null, "r2scan_gap_at_one_k_point_ev": 0.023}, "mean_of_all_stacks": {"electron_barrier_ev": null, "hole_barrier_ev": null, "percent_with_a_gap": 40.0}, "partly_crystallised": false, "strongest_bragg_peak_of_the_cations": 0.195, "mean_atom_of_the_channel_faces": {"bonds_to_insulator_anions": 2.062, "bonds_to_insulator_cations": 0.0, "bonds_along_the_face": 0.0, "share_with_under_four_bonds": 0.125}, "largest_force_left_ev_angstrom": 0.333, "quench_ps": 14.1, "structure_from_learned_potential": {"lattice_angstrom": [[11.106, 0.0, 0.0], [0.0, 11.106, 0.0], [0.0, 0.0, 37.7]], "sites_fractional": [["Si", 0.036, 0.0138, 0.3695], ["Ge", 0.2334, 0.2335, 0.3647], ["Si", 0.9675, 0.4876, 0.3679], ["Ge", 0.2702, 0.7915, 0.3648], ["Si", 0.4879, 0.9847, 0.3729], ["Ge", 0.7683, 0.2615, 0.3724], ["Si", 0.4995, 0.565, 0.3806], ["Ge", 0.7358, 0.7334, 0.3674], ["Si", 0.1146, 0.382, 0.3331], ["Ge", 0.3845, 0.1166, 0.3319], ["Si", 0.1212, 0.8842, 0.3278], ["Ge", 0.3811, 0.6369, 0.3327], ["Si", 0.6171, 0.3653, 0.3364], ["Ge", 0.884, 0.1205, 0.3354], ["Si", 0.6177, 0.8791, 0.3331], ["Ge", 0.869, 0.6187, 0.3281], ["Si", 0.0028, 0.2489, 0.2959], ["Ge", 0.2502, 0.0043, 0.2929], ["Si", 0.0004, 0.7473, 0.2946], ["Ge", 0.2486, 0.5038, 0.2971], ["Si", 0.5021, 0.2483, 0.2957], ["Ge", 0.7485, 0.0018, 0.297], ["Si", 0.5062, 0.7529, 0.2944], ["Ge", 0.7361, 0.4932, 0.295], ["Si", 0.1223, 0.125, 0.2578], ["Ge", 0.3778, 0.375, 0.2578], ["Si", 0.1223, 0.625, 0.2578], ["Ge", 0.3778, 0.875, 0.2578], ["Si", 0.6223, 0.125, 0.2578], ["Ge", 0.8778, 0.375, 0.2578], ["Si", 0.6223, 0.625, 0.2578], ["Ge", 0.8778, 0.875, 0.2578], ["Si", 0.0027, 0.0, 0.2209], ["Ge", 0.2472, 0.25, 0.2209], ["Si", 0.0027, 0.5, 0.2209], ["Ge", 0.2472, 0.75, 0.2209], ["Si", 0.5027, 0.0, 0.2209], ["Ge", 0.7472, 0.25, 0.2209], ["Si", 0.5027, 0.5, 0.2209], ["Ge", 0.7472, 0.75, 0.2209], ["Si", 0.1223, 0.375, 0.1841], ["Ge", 0.3778, 0.125, 0.1841], ["Si", 0.1223, 0.875, 0.1841], ["Ge", 0.3778, 0.625, 0.1841], ["Si", 0.6223, 0.375, 0.1841], ["Ge", 0.8778, 0.125, 0.1841], ["Si", 0.6223, 0.875, 0.1841], ["Ge", 0.8778, 0.625, 0.1841], ["Si", 0.0027, 0.25, 0.1473], ["Ge", 0.2472, 0.0, 0.1473], ["Si", 0.0027, 0.75, 0.1473], ["Ge", 0.2472, 0.5, 0.1473], ["Si", 0.5027, 0.25, 0.1473], ["Ge", 0.7472, 0.0, 0.1473], ["Si", 0.5027, 0.75, 0.1473], ["Ge", 0.7472, 0.5, 0.1473], ["Si", 0.1223, 0.125, 0.1105], ["Ge", 0.3778, 0.375, 0.1105], ["Si", 0.1223, 0.625, 0.1105], ["Ge", 0.3778, 0.875, 0.1105], ["Si", 0.6223, 0.125, 0.1105], ["Ge", 0.8778, 0.375, 0.1105], ["Si", 0.6223, 0.625, 0.1105], ["Ge", 0.8778, 0.875, 0.1105], ["Si", 0.0023, 0.0083, 0.0746], ["Ge", 0.2473, 0.2469, 0.0734], ["Si", 0.0031, 0.5055, 0.0737], ["Ge", 0.2454, 0.7505, 0.073], ["Si", 0.4935, 0.0064, 0.0746], ["Ge", 0.7423, 0.2554, 0.0736], ["Si", 0.4965, 0.5038, 0.0711], ["Ge", 0.7438, 0.7482, 0.0741], ["Si", 0.1219, 0.3769, 0.0383], ["Ge", 0.3953, 0.1478, 0.0357], ["Si", 0.1249, 0.8904, 0.0382], ["Ge", 0.3885, 0.6487, 0.0342], ["Si", 0.6138, 0.3696, 0.0335], ["Ge", 0.8856, 0.1417, 0.039], ["Si", 0.6054, 0.8692, 0.0409], ["Ge", 0.8883, 0.6424, 0.0372], ["Si", 0.9812, 0.2846, 0.9991], ["Ge", 0.2722, 0.0012, 0.0005], ["Si", 0.9668, 0.8151, 0.0032], ["Ge", 0.2525, 0.5065, 0.0039], ["Si", 0.5782, 0.2368, 0.9831], ["Ge", 0.7427, 0.0048, 0.014], ["Si", 0.5052, 0.8197, 0.9858], ["Ge", 0.7724, 0.4893, 0.0061], ["O", 0.4184, 0.5817, 0.4168], ["O", 0.7128, 0.5101, 0.8875], ["O", 0.0131, 0.5843, 0.3971], ["O", 0.7238, 0.9114, 0.8704], ["Nb", 0.7785, 0.6151, 0.9208], ["O", 0.9897, 0.2515, 0.7155], ["O", 0.2599, 0.6632, 0.9214], ["O", 0.6798, 0.52, 0.6882], ["O", 0.2926, 0.2903, 0.7242], ["O", 0.6332, 0.7194, 0.905], ["O", 0.471, 0.7018, 0.9604], ["O", 0.7306, 0.282, 0.6748], ["Nb", 0.0578, 0.4647, 0.8116], ["O", 0.4417, 0.4866, 0.6836], ["Nb", 0.2823, 0.5264, 0.6718], ["O", 0.0188, 0.7393, 0.4602], ["B", 0.9913, 0.765, 0.5737], ["O", 0.5289, 0.4277, 0.3674], ["O", 0.2846, 0.0971, 0.766], ["Nb", 0.1534, 0.1682, 0.9286], ["O", 0.5863, 0.7706, 0.6103], ["Nb", 0.1869, 0.9223, 0.7719], ["O", 0.1162, 0.902, 0.6559], ["O", 0.1012, 0.3271, 0.8404], ["Nb", 0.4164, 0.7113, 0.913], ["O", 0.3649, 0.4195, 0.9806], ["O", 0.7139, 0.9716, 0.8046], ["O", 0.8435, 0.7834, 0.7797], ["O", 0.5654, 0.0598, 0.3987], ["O", 0.8568, 0.7327, 0.6489], ["O", 0.4126, 0.1066, 0.701], ["O", 0.462, 0.583, 0.8837], ["O", 0.1291, 0.1206, 0.3806], ["O", 0.4467, 0.5217, 0.7614], ["O", 0.9592, 0.8699, 0.8387], ["O", 0.2255, 0.5739, 0.5501], ["O", 0.0141, 0.9209, 0.4019], ["Nb", 0.388, 0.8404, 0.8268], ["O", 0.0906, 0.7866, 0.777], ["O", 0.634, 0.1049, 0.9916], ["O", 0.8857, 0.0651, 0.667], ["Nb", 0.7563, 0.7097, 0.6087], ["O", 0.6701, 0.2785, 0.795], ["O", 0.8062, 0.2489, 0.8823], ["Nb", 0.6085, 0.6097, 0.8565], ["O", 0.4474, 0.2352, 0.9615], ["O", 0.7418, 0.5585, 0.6035], ["O", 0.0705, 0.0517, 0.7605], ["O", 0.0534, 0.6104, 0.8381], ["Nb", 0.6846, 0.1762, 0.9093], ["O", 0.4844, 0.2833, 0.6524], ["O", 0.046, 0.7503, 0.6057], ["O", 0.0043, 0.7704, 0.7082], ["O", 0.879, 0.3826, 0.9887], ["O", 0.1989, 0.7359, 0.4064], ["O", 0.2299, 0.5099, 0.7996], ["Nb", 0.109, 0.7724, 0.8451], ["Nb", 0.1308, 0.1972, 0.7401], ["Nb", 0.9443, 0.2538, 0.8502], ["Nb", 0.7294, 0.1233, 0.7846], ["B", 0.3565, 0.3195, 0.9602], ["Nb", 0.3318, 0.2259, 0.6683], ["O", 0.043, 0.1737, 0.8906], ["O", 0.9514, 0.5727, 0.9193], ["O", 0.5469, 0.1969, 0.8776], ["B", 0.7297, 0.5498, 0.7201], ["O", 0.4189, 0.3106, 0.7818], ["O", 0.7895, 0.0493, 0.9273], ["O", 0.2384, 0.5328, 0.7207], ["O", 0.7883, 0.1103, 0.7388], ["O", 0.2977, 0.1061, 0.638], ["Nb", 0.2254, 0.7194, 0.537], ["O", 0.2956, 0.1082, 0.8981], ["O", 0.6236, 0.6364, 0.3864], ["O", 0.7305, 0.5618, 0.9645], ["O", 0.0642, 0.778, 0.5444], ["O", 0.4398, 0.0042, 0.8366], ["Nb", 0.4171, 0.7724, 0.6154], ["Nb", 0.9941, 0.75, 0.4154], ["Nb", 0.8, 0.8446, 0.8286], ["O", 0.3373, 0.7951, 0.5718], ["O", 0.2387, 0.9054, 0.7207], ["O", 0.5845, 0.4891, 0.8228], ["Nb", 0.8491, 0.1791, 0.6955], ["O", 0.1323, 0.6228, 0.662], ["O", 0.8406, 0.7812, 0.9252], ["O", 0.4117, 0.8647, 0.8914], ["O", 0.8253, 0.7589, 0.406], ["O", 0.5716, 0.0258, 0.9169], ["O", 0.9009, 0.4025, 0.828], ["Nb", 0.248, 0.9735, 0.6762], ["O", 0.8665, 0.7662, 0.5725], ["O", 0.1994, 0.512, 0.4507], ["O", 0.76, 0.6874, 0.8428], ["O", 0.0389, 0.7758, 0.9669], ["O", 0.6632, 0.2784, 0.9478], ["O", 0.693, 0.4927, 0.7511], ["O", 0.359, 0.6337, 0.6346], ["O", 0.1915, 0.0409, 0.9599], ["O", 0.3745, 0.8822, 0.6501], ["O", 0.5599, 0.0941, 0.7676], ["Nb", 0.5849, 0.375, 0.6841], ["O", 0.3849, 0.9024, 0.982], ["Nb", 0.298, 0.4416, 0.7603], ["O", 0.1303, 0.332, 0.7706], ["O", 0.8183, 0.6314, 0.7221], ["Nb", 0.4254, 0.1663, 0.7491], ["O", 0.8762, 0.3845, 0.3818], ["O", 0.3546, 0.8517, 0.7792], ["O", 0.5516, 0.308, 0.7273], ["O", 0.2415, 0.3747, 0.6558], ["O", 0.528, 0.7466, 0.8315], ["Nb", 0.2797, 0.6385, 0.4432], ["Nb", 0.0283, 0.7512, 0.6575], ["O", 0.1799, 0.1264, 0.6933], ["Nb", 0.4438, 0.0574, 0.8837], ["O", 0.2566, 0.2995, 0.9394], ["Nb", 0.0891, 0.6591, 0.9351], ["O", 0.6244, 0.8662, 0.9635], ["O", 0.8805, 0.1551, 0.8148], ["O", 0.0375, 0.228, 0.9634], ["O", 0.1429, 0.5545, 0.971], ["O", 0.8566, 0.9037, 0.9924], ["O", 0.2896, 0.7187, 0.489], ["O", 0.3804, 0.889, 0.3851], ["Nb", 0.9442, 0.6976, 0.7505], ["O", 0.198, 0.9221, 0.824], ["Nb", 0.574, 0.4141, 0.7784], ["O", 0.9927, 0.5487, 0.7694], ["Nb", 0.7172, 0.8946, 0.9209], ["O", 0.0891, 0.7748, 0.8927], ["O", 0.2775, 0.7246, 0.8453]]}, "structure_after_r2scan": {"lattice_angstrom": [[11.106, 0.0, 0.0], [0.0, 11.106, 0.0], [0.0, 0.0, 37.7]], "sites_fractional": [["Si", 0.0308, 0.0112, 0.3673], ["Ge", 0.2213, 0.2213, 0.3561], ["Si", 0.9637, 0.4893, 0.3666], ["Ge", 0.2697, 0.7893, 0.3636], ["Si", 0.4887, 0.9786, 0.3722], ["Ge", 0.7655, 0.2623, 0.3769], ["Si", 0.5009, 0.5584, 0.3772], ["Ge", 0.7353, 0.7306, 0.366], ["Si", 0.1112, 0.3845, 0.3321], ["Ge", 0.3887, 0.1153, 0.3312], ["Si", 0.1206, 0.8811, 0.3273], ["Ge", 0.3793, 0.6361, 0.3314], ["Si", 0.6228, 0.3569, 0.3357], ["Ge", 0.8773, 0.1248, 0.3362], ["Si", 0.6198, 0.8766, 0.3329], ["Ge", 0.867, 0.6193, 0.3264], ["Si", 0.9995, 0.2454, 0.2956], ["Ge", 0.2491, 0.003, 0.2926], ["Si", 1.0, 0.7468, 0.2937], ["Ge", 0.2484, 0.5025, 0.2961], ["Si", 0.503, 0.2485, 0.2947], ["Ge", 0.7487, 0.0015, 0.2967], ["Si", 0.5069, 0.7532, 0.294], ["Ge", 0.7339, 0.4889, 0.2945], ["Si", 0.1223, 0.125, 0.2578], ["Ge", 0.3778, 0.375, 0.2578], ["Si", 0.1223, 0.625, 0.2578], ["Ge", 0.3778, 0.875, 0.2578], ["Si", 0.6223, 0.125, 0.2578], ["Ge", 0.8778, 0.375, 0.2578], ["Si", 0.6223, 0.625, 0.2578], ["Ge", 0.8778, 0.875, 0.2578], ["Si", 0.0027, 0.0, 0.2209], ["Ge", 0.2472, 0.25, 0.2209], ["Si", 0.0027, 0.5, 0.2209], ["Ge", 0.2472, 0.75, 0.2209], ["Si", 0.5027, 0.0, 0.2209], ["Ge", 0.7472, 0.25, 0.2209], ["Si", 0.5027, 0.5, 0.2209], ["Ge", 0.7472, 0.75, 0.2209], ["Si", 0.1223, 0.375, 0.1841], ["Ge", 0.3778, 0.125, 0.1841], ["Si", 0.1223, 0.875, 0.1841], ["Ge", 0.3778, 0.625, 0.1841], ["Si", 0.6223, 0.375, 0.1841], ["Ge", 0.8778, 0.125, 0.1841], ["Si", 0.6223, 0.875, 0.1841], ["Ge", 0.8778, 0.625, 0.1841], ["Si", 0.0027, 0.25, 0.1473], ["Ge", 0.2472, 0.0, 0.1473], ["Si", 0.0027, 0.75, 0.1473], ["Ge", 0.2472, 0.5, 0.1473], ["Si", 0.5027, 0.25, 0.1473], ["Ge", 0.7472, 0.0, 0.1473], ["Si", 0.5027, 0.75, 0.1473], ["Ge", 0.7472, 0.5, 0.1473], ["Si", 0.1223, 0.125, 0.1105], ["Ge", 0.3778, 0.375, 0.1105], ["Si", 0.1223, 0.625, 0.1105], ["Ge", 0.3778, 0.875, 0.1105], ["Si", 0.6223, 0.125, 0.1105], ["Ge", 0.8778, 0.375, 0.1105], ["Si", 0.6223, 0.625, 0.1105], ["Ge", 0.8778, 0.875, 0.1105], ["Si", 0.0061, 0.0047, 0.0747], ["Ge", 0.2516, 0.2418, 0.0739], ["Si", 0.0055, 0.5037, 0.0735], ["Ge", 0.25, 0.7458, 0.0728], ["Si", 0.4974, 0.0029, 0.0742], ["Ge", 0.7469, 0.2502, 0.0735], ["Si", 0.4994, 0.4998, 0.0702], ["Ge", 0.7477, 0.7455, 0.074], ["Si", 0.1276, 0.3725, 0.0391], ["Ge", 0.404, 0.1482, 0.035], ["Si", 0.1301, 0.8864, 0.0383], ["Ge", 0.3957, 0.6475, 0.0319], ["Si", 0.619, 0.3599, 0.0325], ["Ge", 0.8927, 0.1386, 0.0381], ["Si", 0.6141, 0.8686, 0.0401], ["Ge", 0.8907, 0.6394, 0.0356], ["Si", 0.9906, 0.2816, 0.9998], ["Ge", 0.2849, 0.9931, 0.003], ["Si", 0.9751, 0.8094, 0.0026], ["Ge", 0.2624, 0.4964, 0.0055], ["Si", 0.5952, 0.2303, 0.9815], ["Ge", 0.7518, 0.0014, 0.0133], ["Si", 0.5085, 0.8051, 0.9871], ["Ge", 0.7789, 0.479, 0.007], ["O", 0.4192, 0.5671, 0.4136], ["O", 0.7322, 0.49, 0.8852], ["O", 0.0116, 0.588, 0.3947], ["O", 0.7893, 0.8776, 0.8726], ["Nb", 0.7913, 0.5912, 0.9223], ["O", 0.0342, 0.2029, 0.706], ["O", 0.2657, 0.649, 0.921], ["O", 0.6831, 0.4882, 0.6937], ["O", 0.3276, 0.2383, 0.7157], ["O", 0.6593, 0.7014, 0.902], ["O", 0.4782, 0.6958, 0.9566], ["O", 0.7726, 0.2538, 0.6705], ["Nb", 0.0837, 0.4354, 0.8095], ["O", 0.462, 0.4424, 0.6738], ["Nb", 0.3027, 0.4625, 0.6654], ["O", 0.0146, 0.7362, 0.4588], ["B", 0.9891, 0.6469, 0.5721], ["O", 0.5285, 0.4212, 0.3643], ["O", 0.3229, 0.0468, 0.7571], ["Nb", 0.1666, 0.1591, 0.9311], ["O", 0.6012, 0.6757, 0.6052], ["Nb", 0.2233, 0.874, 0.7655], ["O", 0.1386, 0.838, 0.6495], ["O", 0.1242, 0.2806, 0.8306], ["Nb", 0.4197, 0.6963, 0.9106], ["O", 0.3739, 0.4115, 0.9809], ["O", 0.7418, 0.9432, 0.8041], ["O", 0.8772, 0.7529, 0.7755], ["O", 0.5595, 0.0547, 0.3994], ["O", 0.8675, 0.6465, 0.6466], ["O", 0.4606, 0.0613, 0.6945], ["O", 0.4794, 0.5666, 0.8837], ["O", 0.1278, 0.1171, 0.3786], ["O", 0.4686, 0.4755, 0.7553], ["O", 0.9943, 0.8349, 0.8307], ["O", 0.2698, 0.4919, 0.5427], ["O", 0.0108, 0.9226, 0.4009], ["Nb", 0.4101, 0.8227, 0.8258], ["O", 0.1287, 0.7377, 0.7674], ["O", 0.6402, 0.0927, 0.9884], ["O", 0.8991, 0.015, 0.6664], ["Nb", 0.7575, 0.5935, 0.6125], ["O", 0.6837, 0.2425, 0.7949], ["O", 0.8146, 0.2108, 0.8779], ["Nb", 0.6277, 0.5889, 0.8573], ["O", 0.4656, 0.2336, 0.9595], ["O", 0.7133, 0.4471, 0.6236], ["O", 0.1069, 0.0003, 0.7524], ["O", 0.0908, 0.5795, 0.8364], ["Nb", 0.7004, 0.1542, 0.9084], ["O", 0.5179, 0.2386, 0.6459], ["O", 0.0417, 0.6916, 0.6019], ["O", 0.015, 0.728, 0.7027], ["O", 0.8894, 0.379, 0.9879], ["O", 0.199, 0.7303, 0.4052], ["O", 0.2534, 0.4646, 0.794], ["Nb", 0.135, 0.7423, 0.8451], ["Nb", 0.1702, 0.1444, 0.7319], ["Nb", 0.9711, 0.2277, 0.8492], ["Nb", 0.7593, 0.0956, 0.7834], ["B", 0.3708, 0.3127, 0.9601], ["Nb", 0.3728, 0.1659, 0.6611], ["O", 0.0597, 0.1647, 0.8908], ["O", 0.9631, 0.5514, 0.9204], ["O", 0.5505, 0.1825, 0.8808], ["B", 0.7467, 0.5104, 0.7237], ["O", 0.4447, 0.2668, 0.7756], ["O", 0.8059, 0.0315, 0.9301], ["O", 0.2592, 0.4744, 0.7145], ["O", 0.8243, 0.0953, 0.7377], ["O", 0.3402, 0.0413, 0.6318], ["Nb", 0.2315, 0.6365, 0.5339], ["O", 0.3078, 0.0904, 0.8988], ["O", 0.6244, 0.6295, 0.3839], ["O", 0.727, 0.5382, 0.9635], ["O", 0.0601, 0.6433, 0.5424], ["O", 0.4466, 0.9905, 0.8349], ["Nb", 0.4316, 0.7002, 0.6077], ["Nb", 0.9912, 0.7514, 0.4141], ["Nb", 0.828, 0.8196, 0.8286], ["O", 0.3451, 0.7249, 0.5657], ["O", 0.276, 0.8494, 0.7129], ["O", 0.5878, 0.4684, 0.822], ["Nb", 0.8812, 0.1413, 0.6918], ["O", 0.1429, 0.5652, 0.658], ["O", 0.852, 0.7518, 0.9323], ["O", 0.4219, 0.8531, 0.8906], ["O", 0.8225, 0.7579, 0.4051], ["O", 0.6039, 0.993, 0.907], ["O", 0.932, 0.3853, 0.8346], ["Nb", 0.2727, 0.91, 0.6679], ["O", 0.8707, 0.6053, 0.5741], ["O", 0.1915, 0.486, 0.4381], ["O", 0.7725, 0.6625, 0.8363], ["O", 0.0534, 0.7684, 0.967], ["O", 0.6839, 0.2632, 0.9459], ["O", 0.7174, 0.4543, 0.7552], ["O", 0.3559, 0.5682, 0.6245], ["O", 0.2033, 0.0339, 0.9615], ["O", 0.397, 0.8123, 0.6423], ["O", 0.5948, 0.0542, 0.7621], ["Nb", 0.623, 0.3381, 0.6755], ["O", 0.3934, 0.8954, 0.9815], ["Nb", 0.3195, 0.3901, 0.7547], ["O", 0.1702, 0.2765, 0.7628], ["O", 0.8421, 0.5834, 0.7226], ["Nb", 0.4639, 0.1234, 0.742], ["O", 0.8718, 0.3909, 0.382], ["O", 0.3891, 0.815, 0.777], ["O", 0.5833, 0.2694, 0.718], ["O", 0.2697, 0.3095, 0.6491], ["O", 0.5481, 0.7334, 0.8329], ["Nb", 0.2744, 0.6137, 0.4373], ["Nb", 0.0402, 0.69, 0.6535], ["O", 0.2189, 0.0669, 0.6853], ["Nb", 0.4536, 0.0406, 0.8828], ["O", 0.2717, 0.2886, 0.939], ["Nb", 0.0964, 0.6444, 0.9368], ["O", 0.6305, 0.8509, 0.9627], ["O", 0.9039, 0.1322, 0.8127], ["O", 0.0496, 0.2241, 0.964], ["O", 0.1519, 0.5414, 0.9713], ["O", 0.8651, 0.8977, 0.9901], ["O", 0.2814, 0.6648, 0.4867], ["O", 0.378, 0.8867, 0.3838], ["Nb", 0.9692, 0.6616, 0.7478], ["O", 0.2205, 0.884, 0.8173], ["Nb", 0.5901, 0.3823, 0.78], ["O", 0.0151, 0.5062, 0.7686], ["Nb", 0.7393, 0.8758, 0.9252], ["O", 0.0956, 0.7516, 0.8912], ["O", 0.3062, 0.7059, 0.8489]]}, "definitions": "The barrier for holes is the channel's valence edge less the insulator's, and that for electrons is the insulator's conduction edge less the channel's. By our own rule, the glass's valence edge passes over one filled level for every 20 anions, which in oxides usually puts it 0.2 to 0.7 eV under the highest, and with nitrogen can put it further. Its conduction edge passes over up to as many empty levels that are spread over fewer than ten atoms.", "notes_on_the_results": {"why_null": "Most of this design's stacks have no gap, so charge can cross their interfaces and pin the line-up. The mean barriers are left null, as are those of each stack with no gap."}, "run_times": ["r²SCAN and HSE06 on the channel's crystal in our DFT code (8 atoms): 40 s on 16 vCPUs (AMD EPYC).", "melt, quench and vibrations of the glass with PET-MAD, 6 runs (102 atoms): 2,247 to 5,126 s each on 4 vCPUs (AMD EPYC).", "r²SCAN relaxation of the glass in our DFT code, 6 runs (102 atoms): 232 to 1,225 s each on 16 vCPUs (AMD EPYC, Intel Xeon).", "levels of the glass in our DFT code, once with HSE06 and twice with dielectric-dependent PBE0, 6 runs (102 atoms): 323 to 608 s each on 16 vCPUs (AMD EPYC, Intel Xeon).", "melt and quench of the insulator on the channel with PET-MAD, 10 runs (220 atoms): 597 to 1,780 s each on 16 vCPUs (AMD EPYC, Intel Xeon).", "r²SCAN relaxation of the stack in our DFT code, 10 runs (220 atoms): 299 to 1,077 s each on 16 vCPUs (AMD EPYC, Intel Xeon)."]}